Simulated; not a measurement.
{"formula": "LaVO4", "space_group": "I4_1/a", "property": "orbital make-up of the electronic states", "method": {"name": "r²SCAN, with Löwdin's projections of the states", "program": "our DFT code", "known_error": "In our tests on 61 crystals, our DFT code and VASP agreed within 0.05 eV on a centre and 1 point on a share nine times in ten, but another choice of orbitals often changes a share by 10 to 60% of itself, and typically moves a centre by 0.1 eV, or by 0.3 for an early metal's d and 0.7 for a metal's p."}, "notes": ["Our DFT code projects the states on free atoms' orbitals, made orthogonal by Löwdin's method, and our own script averages over energy, so counts and shares are approximate.", "A shell's centre is the mean energy of the middle 80% of its filled states, over all its element's atoms, and its marks are the means around their 10% and 90% points. Its count includes its share of the bonds, so a formally empty shell has one too.", "What a shell has below the lowest energy that is counted, as in the 2s bands of N, O and F, is left out, so its count can be short.", "Energies are from the valence-band top, and states are counted down to −12 eV. A shell may have gaps between its marks, so its centre is a mean and needn't be a level. Weight in a distant band can pull a mark far out, and the centre too.", "The shares of the highest filled and the lowest empty state are means over any states that are degenerate with them. Those within 0.3 eV can differ, since a flatter band nearby can outweigh that state.", "The rest of the states lies in shells that aren't named, such as most elements' outer s, or in no orbital, as between the atoms. Most metals' empty p shells aren't projected on, so their neighbours' counts and shares take in part of that weight.", "The d shell of La is wide enough to take in part of the neighbours' states, so its weight in the filled states can be too high.", "The f shell of La is empty in the free atom, so its count is mixed in from other states, and its weight in the filled states depends much on the projection.", "r²SCAN puts the empty f levels of La too low, so their share of the lowest empty states can be too high.", "The remaining notes are on the crystal's structure and ground state.", "In our tests on thirteen oxides of pentavalent V, the gap in r²SCAN was from 13% narrower than the measured one to 30% wider, and more often wider."], "caution": "The crystal's structure or ground state is in some doubt; see the notes after the results.", "structure": {"origin_choice": 2, "cell": {"a": 5.199, "c": 11.951}, "sites": [["La", "4a", 0, 0.25, 0.125], ["V", "4b", 0, 0.25, 0.625], ["O", "16f", 0.1269, 0.0022, 0.7025]], "relaxed_in": "r²SCAN", "starting_structure": "a guess, made by putting other elements into a known structure and scaling its cell"}, "values": {"filled_shells": {"La 5d": {"electrons_per_atom": 1.0, "centre_eV": -2.76, "lower_mark_eV": -3.7, "upper_mark_eV": -1.0}, "La 4f": {"electrons_per_atom": 0.2, "centre_eV": -1.82, "lower_mark_eV": -3.1, "upper_mark_eV": -0.5}, "V 3d": {"electrons_per_atom": 2.9, "centre_eV": -3.08, "lower_mark_eV": -3.7, "upper_mark_eV": -2.0}, "O 2p": {"electrons_per_atom": 4.7, "centre_eV": -1.98, "lower_mark_eV": -3.5, "upper_mark_eV": -0.4}}, "shares_within_0.3_eV_of_the_valence_band_top_percent": {"O 2p": 96, "V 3d": 1, "La 5d": 1, "La 4f": 1, "the rest": 2}, "shares_within_0.3_eV_of_the_conduction_band_bottom_percent": {"V 3d": 68, "O 2p": 19, "La 5d": 7, "La 4f": 3, "the rest": 2}, "shares_of_the_highest_filled_state_percent": {"O 2p": 98, "the rest": 1}, "shares_of_the_lowest_empty_state_percent": {"V 3d": 70, "La 5d": 14, "O 2p": 13, "La 4f": 1, "the rest": 2}}, "ground_state": {"method": "r²SCAN", "program": "our DFT code", "energy_above_hull_meV_per_atom": 18, "magnetic_order": "none"}, "notes_on_the_results": {"notes": ["The remaining notes are on the crystal's structure and ground state.", "The crystal's relaxation began in space group C2/c with 12 atoms in the primitive cell, and ended within 0.03 Å of the higher symmetry of space group I4_1/a.", "The crystal lies 18 meV per atom above another structure of this formula, one from the Materials Project in space group I4_1/amd.", "Another structure of this formula, a measured one (COD 2300278) in space group P2_1/c, lies 8 meV per atom below the crystal."]}, "run_times": {"this_property": ["Our DFT code, r²SCAN single point with density of states (12 atoms, 6×6×6 k-mesh, 12×12×12 k-mesh for the density of states): 16 s on 16 vCPUs (AMD EPYC)."]}}